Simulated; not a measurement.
{"material": "amorphous Er₀.₆Al₀.₄O₁.₀₉N₀.₂₇ on GaN", "family": "amorphous insulators on GaN and silicon carbide", "design": {"channel": "GaN", "host": "Er", "guest": "Al", "share": 0.4, "nitrogen": 0.2}, "what": "one periodic stack of amorphous Er₀.₆Al₀.₄O₁.₀₉N₀.₂₇ and GaN(0001), with two interfaces", "formula": "Al20Er30Ga120H18N136O60", "method": "Quenched from the melt with the learned potential PET-MAD, and partly relaxed in r²SCAN (our DFT code) with the channel's inner planes held. The barriers use this stack's line-up, HSE06 edges for the channel, and dielectric-dependent PBE0 edges for the vibrating glass. The channel is two mirrored halves, whose backs are capped with hydrogen and face each other across a gap.", "check_against_measurements": {"summary": "Barriers for holes were compared with 18 photoemission values from three groups, mostly of simple oxides on GaN. A change of insulator within one group's values was 0.63 eV off, against 1.03 eV for predicting no change, but among the metal oxides alone it was hardly better than predicting no change. Barriers for electrons failed the same check (1.6 eV off, no better than no change), and oxynitrides, the interface's own dipole and the other properties are unchecked.", "properties": {"barrier for holes": {"bar": "missed, with an error in a change of 0.63 eV, where 0.5 was allowed and predicting no change gives 1.03", "least_change_taken_as_resolved": "0.65 eV"}}, "failed": {"barrier for electrons": "an error in a change of 1.63 eV, against a bar of 0.50 and 1.60 for predicting no change"}}, "known_limit": "Against 12 measured cases on GaN and SiC, ten of this method's conduction edges were within about 0.8 eV, as often high as low. MgO's was about 3 eV too low, and that of an oxide of Al and Ti 1.5 eV too high. So a change in the barrier for electrons between insulators was no better than predicting none. Where our DFT code holds a lanthanide's 4f shell in the core, it uses pslibrary's PAW files with an added f projector. That projector was set by agreement with VASP, so a repeat in VASP isn't wholly independent.", "caveats": ["The learned potential treated Er as Y. DFT has Er with its 4f shell in the core, so the edges leave out any 4f levels.", "By our own rule, a cell is partly crystallised if its cations' strongest Bragg peak is over half a perfect crystal's. Glassy ones have 0.15 to 0.4 of it, and some lie between.", "The hybrid's gaps of these glasses can miss those of real films by about 2 eV either way. Silica's is 9.9 eV against a measured 8.9 (Afanas'ev and Stesmans, 2000), and MgO's barriers on GaN are 2.3 eV for holes and 0.1 for electrons, against a measured 1.2 and 2.8 (Supardan and colleagues, 2019)."], "quench_ps": 13.8, "partly_crystallised": false, "strongest_bragg_peak_of_the_cations": 0.173, "barriers_ev": {"electrons": 1.782, "holes": -0.328}, "r2scan_gap_at_one_k_point_ev": 0.909, "largest_force_left_ev_angstrom": 0.129, "structure_from_learned_potential": {"lattice_angstrom": [[9.567, 5.524, 0.0], [-9.567, 5.524, 0.0], [0.0, 0.0, 47.063]], "sites_fractional": [["Ga", 0.0006, 0.5033, 0.5963], ["Ga", 0.1681, 0.8343, 0.6003], ["Ga", 0.001, 0.9979, 0.5888], ["Ga", 0.1651, 0.3364, 0.5912], ["Ga", 0.3413, 0.6662, 0.5954], ["Ga", 0.34, 0.1616, 0.5969], ["Ga", 0.4961, 0.4941, 0.5972], ["Ga", 0.6704, 0.8404, 0.5951], ["Ga", 0.5047, 0.9979, 0.5986], ["Ga", 0.6671, 0.3317, 0.5959], ["Ga", 0.8247, 0.661, 0.6001], ["Ga", 0.835, 0.1714, 0.5932], ["N", 0.1704, 0.6691, 0.5841], ["N", 0.3353, 0.9958, 0.5836], ["N", 0.1716, 0.1653, 0.5834], ["N", 0.336, 0.4984, 0.581], ["N", 0.5044, 0.837, 0.5816], ["N", 0.4984, 0.3307, 0.5825], ["N", 0.6635, 0.6666, 0.5843], ["N", 0.838, 0.0045, 0.5811], ["N", 0.6658, 0.1652, 0.5819], ["N", 0.8326, 0.5019, 0.5834], ["N", 0.9961, 0.8274, 0.5841], ["N", 0.9982, 0.3375, 0.5804], ["Ga", 0.1674, 0.6672, 0.5419], ["Ga", 0.3339, 0.9987, 0.5419], ["Ga", 0.1694, 0.1675, 0.54], ["Ga", 0.3355, 0.5015, 0.5401], ["Ga", 0.5003, 0.8346, 0.5407], ["Ga", 0.4999, 0.3333, 0.5411], ["Ga", 0.6665, 0.6662, 0.5419], ["Ga", 0.8322, 0.0003, 0.5394], ["Ga", 0.6651, 0.166, 0.5408], ["Ga", 0.8331, 0.5002, 0.5416], ["Ga", 0.9996, 0.8294, 0.5412], ["Ga", 0.999, 0.3345, 0.5397], ["N", 0.0, 0.5, 0.5274], ["N", 0.1667, 0.8333, 0.5274], ["N", 0.0, 0.0, 0.5274], ["N", 0.1667, 0.3333, 0.5274], ["N", 0.3333, 0.6667, 0.5274], ["N", 0.3333, 0.1667, 0.5274], ["N", 0.5, 0.5, 0.5274], ["N", 0.6667, 0.8333, 0.5274], ["N", 0.5, 0.0, 0.5274], ["N", 0.6667, 0.3333, 0.5274], ["N", 0.8333, 0.6667, 0.5274], ["N", 0.8333, 0.1667, 0.5274], ["Ga", 0.0, 0.5, 0.4858], ["Ga", 0.1667, 0.8333, 0.4858], ["Ga", 0.0, 0.0, 0.4858], ["Ga", 0.1667, 0.3333, 0.4858], ["Ga", 0.3333, 0.6667, 0.4858], ["Ga", 0.3333, 0.1667, 0.4858], ["Ga", 0.5, 0.5, 0.4858], ["Ga", 0.6667, 0.8333, 0.4858], ["Ga", 0.5, 0.0, 0.4858], ["Ga", 0.6667, 0.3333, 0.4858], ["Ga", 0.8333, 0.6667, 0.4858], ["Ga", 0.8333, 0.1667, 0.4858], ["N", 0.1667, 0.6667, 0.4722], ["N", 0.3333, 1.0, 0.4722], ["N", 0.1667, 0.1667, 0.4722], ["N", 0.3333, 0.5, 0.4722], ["N", 0.5, 0.8333, 0.4722], ["N", 0.5, 0.3333, 0.4722], ["N", 0.6667, 0.6667, 0.4722], ["N", 0.8333, 1.0, 0.4722], ["N", 0.6667, 0.1667, 0.4722], ["N", 0.8333, 0.5, 0.4722], ["N", 0.0, 0.8333, 0.4722], ["N", 1.0, 0.3333, 0.4722], ["Ga", 0.1667, 0.6667, 0.4306], ["Ga", 0.3333, 1.0, 0.4306], ["Ga", 0.1667, 0.1667, 0.4306], ["Ga", 0.3333, 0.5, 0.4306], ["Ga", 0.5, 0.8333, 0.4306], ["Ga", 0.5, 0.3333, 0.4306], ["Ga", 0.6667, 0.6667, 0.4306], ["Ga", 0.8333, 1.0, 0.4306], ["Ga", 0.6667, 0.1667, 0.4306], ["Ga", 0.8333, 0.5, 0.4306], ["Ga", 0.0, 0.8333, 0.4306], ["Ga", 1.0, 0.3333, 0.4306], ["N", 0.0, 0.5, 0.417], ["N", 0.1667, 0.8333, 0.417], ["N", 0.0, 0.0, 0.417], ["N", 0.1667, 0.3333, 0.417], ["N", 0.3333, 0.6667, 0.417], ["N", 0.3333, 0.1667, 0.417], ["N", 0.5, 0.5, 0.417], ["N", 0.6667, 0.8333, 0.417], ["N", 0.5, 0.0, 0.417], ["N", 0.6667, 0.3333, 0.417], ["N", 0.8333, 0.6667, 0.417], ["N", 0.8333, 0.1667, 0.417], ["Ga", 0.0, 0.5, 0.3754], ["Ga", 0.1667, 0.8333, 0.3754], ["Ga", 0.0, 0.0, 0.3754], ["Ga", 0.1667, 0.3333, 0.3754], ["Ga", 0.3333, 0.6667, 0.3754], ["Ga", 0.3333, 0.1667, 0.3754], ["Ga", 0.5, 0.5, 0.3754], ["Ga", 0.6667, 0.8333, 0.3754], ["Ga", 0.5, 0.0, 0.3754], ["Ga", 0.6667, 0.3333, 0.3754], ["Ga", 0.8333, 0.6667, 0.3754], ["Ga", 0.8333, 0.1667, 0.3754], ["N", 0.1667, 0.6667, 0.3618], ["N", 0.3333, 1.0, 0.3618], ["N", 0.1667, 0.1667, 0.3618], ["N", 0.3333, 0.5, 0.3618], ["N", 0.5, 0.8333, 0.3618], ["N", 0.5, 0.3333, 0.3618], ["N", 0.6667, 0.6667, 0.3618], ["N", 0.8333, 1.0, 0.3618], ["N", 0.6667, 0.1667, 0.3618], ["N", 0.8333, 0.5, 0.3618], ["N", 0.0, 0.8333, 0.3618], ["N", 1.0, 0.3333, 0.3618], ["H", 0.3333, 1.0, 0.3402], ["H", 0.1667, 0.1667, 0.3402], ["H", 0.3333, 0.5, 0.3402], ["H", 0.5, 0.8333, 0.3402], ["H", 0.6667, 0.6667, 0.3402], ["H", 0.6667, 0.1667, 0.3402], ["H", 0.8333, 0.5, 0.3402], ["H", 0.0, 0.8333, 0.3402], ["H", 1.0, 0.3333, 0.3402], ["Ga", 0.9978, 0.5032, 0.0023], ["Ga", 0.1679, 0.8349, 0.9955], ["Ga", 0.0015, 0.0003, 0.9979], ["Ga", 0.174, 0.3466, 0.9964], ["Ga", 0.337, 0.6725, 0.9993], ["Ga", 0.3348, 0.1679, 0.0066], ["Ga", 0.4998, 0.5019, 0.0034], ["Ga", 0.6672, 0.8367, 0.0079], ["Ga", 0.5023, 0.0074, 0.9918], ["Ga", 0.6704, 0.3364, 0.0009], ["Ga", 0.8359, 0.6718, 0.9978], ["Ga", 0.8306, 0.1643, 0.0001], ["N", 0.1709, 0.6734, 0.0133], ["N", 0.3343, 0.9995, 0.0118], ["N", 0.1675, 0.1728, 0.0116], ["N", 0.3351, 0.5061, 0.0143], ["N", 0.5016, 0.8417, 0.0121], ["N", 0.5017, 0.334, 0.0151], ["N", 0.669, 0.6699, 0.0148], ["N", 0.8381, 0.0009, 0.0144], ["N", 0.6641, 0.1663, 0.0128], ["N", 0.832, 0.5053, 0.0145], ["N", 0.0039, 0.8366, 0.0121], ["N", 0.0006, 0.3331, 0.013], ["Ga", 0.1674, 0.6684, 0.0547], ["Ga", 0.3335, 0.9971, 0.0544], ["Ga", 0.1651, 0.1678, 0.0549], ["Ga", 0.3322, 0.5005, 0.0553], ["Ga", 0.4978, 0.8347, 0.0551], ["Ga", 0.5016, 0.3339, 0.0566], ["Ga", 0.6682, 0.6662, 0.0564], ["Ga", 0.836, 0.002, 0.0562], ["Ga", 0.6654, 0.1656, 0.0542], ["Ga", 0.8333, 0.5009, 0.0554], ["Ga", 0.0011, 0.8334, 0.0539], ["Ga", 0.0003, 0.3333, 0.0546], ["N", 0.0, 0.5, 0.0688], ["N", 0.1667, 0.8333, 0.0688], ["N", 0.0, 0.0, 0.0688], ["N", 0.1667, 0.3333, 0.0688], ["N", 0.3333, 0.6667, 0.0688], ["N", 0.3333, 0.1667, 0.0688], ["N", 0.5, 0.5, 0.0688], ["N", 0.6667, 0.8333, 0.0688], ["N", 0.5, 0.0, 0.0688], ["N", 0.6667, 0.3333, 0.0688], ["N", 0.8333, 0.6667, 0.0688], ["N", 0.8333, 0.1667, 0.0688], ["Ga", 0.0, 0.5, 0.1104], ["Ga", 0.1667, 0.8333, 0.1104], ["Ga", 0.0, 0.0, 0.1104], ["Ga", 0.1667, 0.3333, 0.1104], ["Ga", 0.3333, 0.6667, 0.1104], ["Ga", 0.3333, 0.1667, 0.1104], ["Ga", 0.5, 0.5, 0.1104], ["Ga", 0.6667, 0.8333, 0.1104], ["Ga", 0.5, 0.0, 0.1104], ["Ga", 0.6667, 0.3333, 0.1104], ["Ga", 0.8333, 0.6667, 0.1104], ["Ga", 0.8333, 0.1667, 0.1104], ["N", 0.1667, 0.6667, 0.124], ["N", 0.3333, 1.0, 0.124], ["N", 0.1667, 0.1667, 0.124], ["N", 0.3333, 0.5, 0.124], ["N", 0.5, 0.8333, 0.124], ["N", 0.5, 0.3333, 0.124], ["N", 0.6667, 0.6667, 0.124], ["N", 0.8333, 1.0, 0.124], ["N", 0.6667, 0.1667, 0.124], ["N", 0.8333, 0.5, 0.124], ["N", 0.0, 0.8333, 0.124], ["N", 1.0, 0.3333, 0.124], ["Ga", 0.1667, 0.6667, 0.1656], ["Ga", 0.3333, 1.0, 0.1656], ["Ga", 0.1667, 0.1667, 0.1656], ["Ga", 0.3333, 0.5, 0.1656], ["Ga", 0.5, 0.8333, 0.1656], ["Ga", 0.5, 0.3333, 0.1656], ["Ga", 0.6667, 0.6667, 0.1656], ["Ga", 0.8333, 1.0, 0.1656], ["Ga", 0.6667, 0.1667, 0.1656], ["Ga", 0.8333, 0.5, 0.1656], ["Ga", 0.0, 0.8333, 0.1656], ["Ga", 1.0, 0.3333, 0.1656], ["N", 0.0, 0.5, 0.1792], ["N", 0.1667, 0.8333, 0.1792], ["N", 0.0, 0.0, 0.1792], ["N", 0.1667, 0.3333, 0.1792], ["N", 0.3333, 0.6667, 0.1792], ["N", 0.3333, 0.1667, 0.1792], ["N", 0.5, 0.5, 0.1792], ["N", 0.6667, 0.8333, 0.1792], ["N", 0.5, 0.0, 0.1792], ["N", 0.6667, 0.3333, 0.1792], ["N", 0.8333, 0.6667, 0.1792], ["N", 0.8333, 0.1667, 0.1792], ["Ga", 0.0, 0.5, 0.2207], ["Ga", 0.1667, 0.8333, 0.2207], ["Ga", 0.0, 0.0, 0.2207], ["Ga", 0.1667, 0.3333, 0.2207], ["Ga", 0.3333, 0.6667, 0.2207], ["Ga", 0.3333, 0.1667, 0.2207], ["Ga", 0.5, 0.5, 0.2207], ["Ga", 0.6667, 0.8333, 0.2207], ["Ga", 0.5, 0.0, 0.2207], ["Ga", 0.6667, 0.3333, 0.2207], ["Ga", 0.8333, 0.6667, 0.2207], ["Ga", 0.8333, 0.1667, 0.2207], ["N", 0.1667, 0.6667, 0.2343], ["N", 0.3333, 1.0, 0.2343], ["N", 0.1667, 0.1667, 0.2343], ["N", 0.3333, 0.5, 0.2343], ["N", 0.5, 0.8333, 0.2343], ["N", 0.5, 0.3333, 0.2343], ["N", 0.6667, 0.6667, 0.2343], ["N", 0.8333, 1.0, 0.2343], ["N", 0.6667, 0.1667, 0.2343], ["N", 0.8333, 0.5, 0.2343], ["N", 0.0, 0.8333, 0.2343], ["N", 1.0, 0.3333, 0.2343], ["H", 0.3333, 1.0, 0.256], ["H", 0.1667, 0.1667, 0.256], ["H", 0.3333, 0.5, 0.256], ["H", 0.5, 0.8333, 0.256], ["H", 0.6667, 0.6667, 0.256], ["H", 0.6667, 0.1667, 0.256], ["H", 0.8333, 0.5, 0.256], ["H", 0.0, 0.8333, 0.256], ["H", 1.0, 0.3333, 0.256], ["Al", 0.6606, 0.4979, 0.9496], ["Al", 0.1545, 0.526, 0.9492], ["O", 0.2233, 0.0043, 0.8309], ["O", 0.797, 0.6385, 0.6391], ["O", 0.1755, 0.5347, 0.8525], ["N", 0.5833, 0.4234, 0.8543], ["N", 0.9564, 0.9881, 0.8424], ["O", 0.5548, 0.685, 0.7605], ["O", 0.5092, 0.9247, 0.8773], ["O", 0.473, 0.1453, 0.749], ["Er", 0.0564, 0.8391, 0.863], ["Er", 0.986, 0.6659, 0.931], ["O", 0.1332, 0.5487, 0.7974], ["Er", 0.4193, 0.5339, 0.9298], ["O", 0.9147, 0.4252, 0.7516], ["O", 0.4588, 0.8787, 0.7498], ["Er", 0.6905, 0.1973, 0.9346], ["O", 0.3282, 0.6667, 0.9594], ["O", 0.6397, 0.3091, 0.6341], ["O", 0.5761, 0.4977, 0.7961], ["Er", 0.983, 0.6592, 0.6642], ["Al", 0.6798, 0.6476, 0.7764], ["O", 0.3499, 0.1986, 0.8996], ["N", 0.084, 0.1465, 0.8998], ["O", 0.9282, 0.2398, 0.7967], ["O", 0.9727, 0.7848, 0.7087], ["O", 0.5111, 0.4877, 0.9653], ["Er", 0.0571, 0.4535, 0.7149], ["O", 0.1488, 0.0932, 0.6769], ["O", 0.806, 0.1202, 0.9624], ["N", 0.6141, 0.7805, 0.8501], ["Al", 0.8085, 0.6331, 0.7158], ["O", 0.0417, 0.3102, 0.6803], ["O", 0.8278, 0.5069, 0.6954], ["O", 0.446, 0.2449, 0.8016], ["N", 0.528, 0.0044, 0.6394], ["O", 0.1487, 0.65, 0.6897], ["Al", 0.3862, 0.3608, 0.7904], ["O", 0.1414, 0.3378, 0.6293], ["N", 0.3628, 0.8011, 0.8155], ["Er", 0.4461, 0.5701, 0.7203], ["Er", 0.3358, 0.7895, 0.6615], ["O", 0.0461, 0.6881, 0.8313], ["O", 0.2586, 0.5903, 0.7365], ["O", 0.3995, 0.3832, 0.6941], ["O", 0.2241, 0.2591, 0.8472], ["Er", 0.8092, 0.8434, 0.9323], ["O", 0.6596, 0.624, 0.6973], ["O", 0.0089, 0.5252, 0.9638], ["Al", 0.1936, 0.666, 0.8292], ["O", 0.3466, 0.3551, 0.7532], ["O", 0.7071, 0.8845, 0.634], ["N", 0.2389, 0.9061, 0.8928], ["Er", 0.9599, 0.0938, 0.7045], ["N", 0.0389, 0.2621, 0.7386], ["Er", 0.6781, 0.9272, 0.7657], ["Er", 0.2734, 0.3034, 0.6572], ["O", 0.341, 0.4523, 0.8886], ["Er", 0.3547, 0.1772, 0.7161], ["Al", 0.2227, 0.9917, 0.6635], ["Al", 0.1382, 0.1016, 0.8272], ["O", 0.3436, 0.4813, 0.8073], ["O", 0.6896, 0.9773, 0.8128], ["Al", 0.9443, 0.0928, 0.8737], ["O", 0.3483, 0.1467, 0.6388], ["O", 0.8464, 0.1794, 0.6331], ["N", 0.7555, 0.3775, 0.8033], ["Al", 0.7759, 0.8827, 0.8274], ["Er", 0.6329, 0.4349, 0.6704], ["N", 0.8127, 0.6673, 0.9582], ["Er", 0.2445, 0.7969, 0.7278], ["Er", 0.6769, 0.3389, 0.7591], ["O", 0.566, 0.7554, 0.917], ["O", 0.9946, 0.0029, 0.9583], ["Er", 0.3561, 0.8345, 0.9243], ["N", 0.1885, 0.3821, 0.9566], ["N", 0.4908, 0.0113, 0.9524], ["Er", 0.0031, 0.2001, 0.938], ["Al", 0.5165, 0.1548, 0.6527], ["O", 0.9127, 0.3079, 0.9183], ["Er", 0.9577, 0.5824, 0.7886], ["Al", 0.1614, 0.226, 0.7564], ["Er", 0.3492, 0.6571, 0.7798], ["O", 0.3923, 0.6733, 0.6324], ["O", 0.1427, 0.0779, 0.7381], ["Al", 0.7031, 0.0304, 0.6501], ["O", 0.7933, 0.9858, 0.8957], ["N", 0.1625, 0.8387, 0.6401], ["Al", 0.9075, 0.264, 0.7612], ["O", 0.9622, 0.8324, 0.9075], ["O", 0.1408, 0.8125, 0.7671], ["Er", 0.4322, 0.097, 0.8721], ["O", 0.7423, 0.0467, 0.6865], ["O", 0.8677, 0.5371, 0.8907], ["N", 0.5552, 0.2243, 0.6892], ["O", 0.9354, 0.2426, 0.8569], ["Er", 0.0023, 0.446, 0.8843], ["O", 0.8389, 0.9448, 0.7383], ["O", 0.6751, 0.3541, 0.9613], ["O", 0.6393, 0.2518, 0.8923], ["Er", 0.979, 0.868, 0.7524], ["Al", 0.622, 0.8577, 0.8856], ["Er", 0.5723, 0.0598, 0.7139], ["Al", 0.5213, 0.8949, 0.8372], ["Er", 0.582, 0.6895, 0.6565], ["O", 0.9911, 0.485, 0.6361], ["Al", 0.9965, 0.3333, 0.6461], ["O", 0.614, 0.4994, 0.9144], ["O", 0.1725, 0.1998, 0.7938], ["Er", 0.1179, 0.3601, 0.8224], ["Er", 0.4701, 0.5401, 0.85], ["Er", 0.3632, 0.006, 0.7961], ["Er", 0.1787, 0.0194, 0.9238], ["Al", 0.253, 0.2687, 0.8848], ["O", 0.1556, 0.6017, 0.9159], ["O", 0.5299, 0.0722, 0.8303], ["N", 0.7949, 0.6116, 0.7546], ["O", 0.7288, 0.15, 0.7512], ["Al", 0.6756, 0.4304, 0.8869], ["O", 0.4831, 0.4717, 0.637], ["O", 0.7895, 0.8091, 0.7939], ["N", 0.3219, 0.9608, 0.693], ["Al", 0.6057, 0.3807, 0.8192], ["O", 0.1674, 0.8424, 0.9556], ["O", 0.4638, 0.7244, 0.6886], ["Er", 0.7621, 0.2013, 0.8263]]}, "structure_after_r2scan": {"lattice_angstrom": [[9.567, 5.524, 0.0], [-9.567, 5.524, 0.0], [0.0, 0.0, 47.063]], "sites_fractional": [["Ga", 0.9992, 0.5004, 0.597], ["Ga", 0.1671, 0.8321, 0.6013], ["Ga", 0.9998, 0.9959, 0.5897], ["Ga", 0.1641, 0.3345, 0.5929], ["Ga", 0.3395, 0.6647, 0.596], ["Ga", 0.3386, 0.1586, 0.5976], ["Ga", 0.4948, 0.4914, 0.5978], ["Ga", 0.6685, 0.8368, 0.5962], ["Ga", 0.5034, 0.9953, 0.5994], ["Ga", 0.6655, 0.3285, 0.5963], ["Ga", 0.8244, 0.6576, 0.6005], ["Ga", 0.8334, 0.1685, 0.5941], ["N", 0.1688, 0.6667, 0.5843], ["N", 0.3343, 0.9937, 0.5839], ["N", 0.1707, 0.1639, 0.5837], ["N", 0.3343, 0.4963, 0.5817], ["N", 0.5037, 0.8346, 0.582], ["N", 0.497, 0.3284, 0.5828], ["N", 0.6626, 0.6641, 0.5847], ["N", 0.8359, 0.0014, 0.5817], ["N", 0.665, 0.1626, 0.5821], ["N", 0.8314, 0.4983, 0.5834], ["N", 0.9956, 0.8257, 0.5844], ["N", 0.9976, 0.3345, 0.5811], ["Ga", 0.1672, 0.667, 0.5423], ["Ga", 0.3339, 0.9984, 0.5423], ["Ga", 0.1694, 0.1676, 0.5406], ["Ga", 0.335, 0.501, 0.5407], ["Ga", 0.5004, 0.8345, 0.5412], ["Ga", 0.4996, 0.333, 0.5414], ["Ga", 0.6662, 0.666, 0.5423], ["Ga", 0.8319, 1.0, 0.54], ["Ga", 0.665, 0.1657, 0.5412], ["Ga", 0.833, 0.4997, 0.5418], ["Ga", 0.9995, 0.8292, 0.5416], ["Ga", 0.9991, 0.3344, 0.5402], ["N", 0.0, 0.5, 0.5274], ["N", 0.1667, 0.8333, 0.5274], ["N", 0.0, 0.0, 0.5274], ["N", 0.1667, 0.3333, 0.5274], ["N", 0.3333, 0.6667, 0.5274], ["N", 0.3333, 0.1667, 0.5274], ["N", 0.5, 0.5, 0.5274], ["N", 0.6667, 0.8333, 0.5274], ["N", 0.5, 0.0, 0.5274], ["N", 0.6667, 0.3333, 0.5274], ["N", 0.8333, 0.6667, 0.5274], ["N", 0.8333, 0.1667, 0.5274], ["Ga", 0.0, 0.5, 0.4858], ["Ga", 0.1667, 0.8333, 0.4858], ["Ga", 0.0, 0.0, 0.4858], ["Ga", 0.1667, 0.3333, 0.4858], ["Ga", 0.3333, 0.6667, 0.4858], ["Ga", 0.3333, 0.1667, 0.4858], ["Ga", 0.5, 0.5, 0.4858], ["Ga", 0.6667, 0.8333, 0.4858], ["Ga", 0.5, 0.0, 0.4858], ["Ga", 0.6667, 0.3333, 0.4858], ["Ga", 0.8333, 0.6667, 0.4858], ["Ga", 0.8333, 0.1667, 0.4858], ["N", 0.1667, 0.6667, 0.4722], ["N", 0.3333, 1.0, 0.4722], ["N", 0.1667, 0.1667, 0.4722], ["N", 0.3333, 0.5, 0.4722], ["N", 0.5, 0.8333, 0.4722], ["N", 0.5, 0.3333, 0.4722], ["N", 0.6667, 0.6667, 0.4722], ["N", 0.8333, 1.0, 0.4722], ["N", 0.6667, 0.1667, 0.4722], ["N", 0.8333, 0.5, 0.4722], ["N", 0.0, 0.8333, 0.4722], ["N", 1.0, 0.3333, 0.4722], ["Ga", 0.1667, 0.6667, 0.4306], ["Ga", 0.3333, 1.0, 0.4306], ["Ga", 0.1667, 0.1667, 0.4306], ["Ga", 0.3333, 0.5, 0.4306], ["Ga", 0.5, 0.8333, 0.4306], ["Ga", 0.5, 0.3333, 0.4306], ["Ga", 0.6667, 0.6667, 0.4306], ["Ga", 0.8333, 1.0, 0.4306], ["Ga", 0.6667, 0.1667, 0.4306], ["Ga", 0.8333, 0.5, 0.4306], ["Ga", 0.0, 0.8333, 0.4306], ["Ga", 1.0, 0.3333, 0.4306], ["N", 0.0, 0.5, 0.417], ["N", 0.1667, 0.8333, 0.417], ["N", 0.0, 0.0, 0.417], ["N", 0.1667, 0.3333, 0.417], ["N", 0.3333, 0.6667, 0.417], ["N", 0.3333, 0.1667, 0.417], ["N", 0.5, 0.5, 0.417], ["N", 0.6667, 0.8333, 0.417], ["N", 0.5, 0.0, 0.417], ["N", 0.6667, 0.3333, 0.417], ["N", 0.8333, 0.6667, 0.417], ["N", 0.8333, 0.1667, 0.417], ["Ga", 0.0, 0.5, 0.3754], ["Ga", 0.1667, 0.8333, 0.3754], ["Ga", 0.0, 0.0, 0.3754], ["Ga", 0.1667, 0.3333, 0.3754], ["Ga", 0.3333, 0.6667, 0.3754], ["Ga", 0.3333, 0.1667, 0.3754], ["Ga", 0.5, 0.5, 0.3754], ["Ga", 0.6667, 0.8333, 0.3754], ["Ga", 0.5, 0.0, 0.3754], ["Ga", 0.6667, 0.3333, 0.3754], ["Ga", 0.8333, 0.6667, 0.3754], ["Ga", 0.8333, 0.1667, 0.3754], ["N", 0.1667, 0.6667, 0.3618], ["N", 0.3333, 1.0, 0.3618], ["N", 0.1667, 0.1667, 0.3618], ["N", 0.3333, 0.5, 0.3618], ["N", 0.5, 0.8333, 0.3618], ["N", 0.5, 0.3333, 0.3618], ["N", 0.6667, 0.6667, 0.3618], ["N", 0.8333, 1.0, 0.3618], ["N", 0.6667, 0.1667, 0.3618], ["N", 0.8333, 0.5, 0.3618], ["N", 0.0, 0.8333, 0.3618], ["N", 1.0, 0.3333, 0.3618], ["H", 0.3333, 1.0, 0.3402], ["H", 0.1667, 0.1667, 0.3402], ["H", 0.3333, 0.5, 0.3402], ["H", 0.5, 0.8333, 0.3402], ["H", 0.6667, 0.6667, 0.3402], ["H", 0.6667, 0.1667, 0.3402], ["H", 0.8333, 0.5, 0.3402], ["H", 0.0, 0.8333, 0.3402], ["H", 1.0, 0.3333, 0.3402], ["Ga", 0.9974, 0.5032, 0.0016], ["Ga", 0.1668, 0.8353, 0.9956], ["Ga", 0.9989, 0.999, 0.9971], ["Ga", 0.1713, 0.345, 0.9958], ["Ga", 0.3359, 0.6715, 0.9991], ["Ga", 0.3346, 0.1673, 0.0059], ["Ga", 0.4994, 0.5009, 0.0025], ["Ga", 0.6667, 0.8366, 0.0074], ["Ga", 0.5001, 0.0093, 0.9932], ["Ga", 0.6699, 0.3343, 0.9992], ["Ga", 0.8357, 0.6702, 0.9972], ["Ga", 0.8278, 0.1647, 0.9993], ["N", 0.1704, 0.6732, 0.0132], ["N", 0.3309, 0.9983, 0.0127], ["N", 0.1663, 0.1714, 0.0112], ["N", 0.3347, 0.5048, 0.0138], ["N", 0.5004, 0.8403, 0.0123], ["N", 0.5022, 0.3337, 0.0144], ["N", 0.6683, 0.6692, 0.0143], ["N", 0.837, 0.0018, 0.014], ["N", 0.6638, 0.1673, 0.0132], ["N", 0.8308, 0.5032, 0.014], ["N", 0.0023, 0.8362, 0.012], ["N", 0.999, 0.3331, 0.0128], ["Ga", 0.1672, 0.6684, 0.0544], ["Ga", 0.3328, 0.9972, 0.0545], ["Ga", 0.1648, 0.1677, 0.0544], ["Ga", 0.3322, 0.5004, 0.0549], ["Ga", 0.4976, 0.8345, 0.0548], ["Ga", 0.5019, 0.3338, 0.0559], ["Ga", 0.668, 0.666, 0.0558], ["Ga", 0.836, 0.0023, 0.0556], ["Ga", 0.6657, 0.1663, 0.0542], ["Ga", 0.8329, 0.5005, 0.0549], ["Ga", 0.0009, 0.8334, 0.0536], ["Ga", 0.9999, 0.3332, 0.0542], ["N", 0.0, 0.5, 0.0688], ["N", 0.1667, 0.8333, 0.0688], ["N", 0.0, 0.0, 0.0688], ["N", 0.1667, 0.3333, 0.0688], ["N", 0.3333, 0.6667, 0.0688], ["N", 0.3333, 0.1667, 0.0688], ["N", 0.5, 0.5, 0.0688], ["N", 0.6667, 0.8333, 0.0688], ["N", 0.5, 0.0, 0.0688], ["N", 0.6667, 0.3333, 0.0688], ["N", 0.8333, 0.6667, 0.0688], ["N", 0.8333, 0.1667, 0.0688], ["Ga", 0.0, 0.5, 0.1104], ["Ga", 0.1667, 0.8333, 0.1104], ["Ga", 0.0, 0.0, 0.1104], ["Ga", 0.1667, 0.3333, 0.1104], ["Ga", 0.3333, 0.6667, 0.1104], ["Ga", 0.3333, 0.1667, 0.1104], ["Ga", 0.5, 0.5, 0.1104], ["Ga", 0.6667, 0.8333, 0.1104], ["Ga", 0.5, 0.0, 0.1104], ["Ga", 0.6667, 0.3333, 0.1104], ["Ga", 0.8333, 0.6667, 0.1104], ["Ga", 0.8333, 0.1667, 0.1104], ["N", 0.1667, 0.6667, 0.124], ["N", 0.3333, 1.0, 0.124], ["N", 0.1667, 0.1667, 0.124], ["N", 0.3333, 0.5, 0.124], ["N", 0.5, 0.8333, 0.124], ["N", 0.5, 0.3333, 0.124], ["N", 0.6667, 0.6667, 0.124], ["N", 0.8333, 1.0, 0.124], ["N", 0.6667, 0.1667, 0.124], ["N", 0.8333, 0.5, 0.124], ["N", 0.0, 0.8333, 0.124], ["N", 1.0, 0.3333, 0.124], ["Ga", 0.1667, 0.6667, 0.1656], ["Ga", 0.3333, 1.0, 0.1656], ["Ga", 0.1667, 0.1667, 0.1656], ["Ga", 0.3333, 0.5, 0.1656], ["Ga", 0.5, 0.8333, 0.1656], ["Ga", 0.5, 0.3333, 0.1656], ["Ga", 0.6667, 0.6667, 0.1656], ["Ga", 0.8333, 1.0, 0.1656], ["Ga", 0.6667, 0.1667, 0.1656], ["Ga", 0.8333, 0.5, 0.1656], ["Ga", 0.0, 0.8333, 0.1656], ["Ga", 1.0, 0.3333, 0.1656], ["N", 0.0, 0.5, 0.1792], ["N", 0.1667, 0.8333, 0.1792], ["N", 0.0, 0.0, 0.1792], ["N", 0.1667, 0.3333, 0.1792], ["N", 0.3333, 0.6667, 0.1792], ["N", 0.3333, 0.1667, 0.1792], ["N", 0.5, 0.5, 0.1792], ["N", 0.6667, 0.8333, 0.1792], ["N", 0.5, 0.0, 0.1792], ["N", 0.6667, 0.3333, 0.1792], ["N", 0.8333, 0.6667, 0.1792], ["N", 0.8333, 0.1667, 0.1792], ["Ga", 0.0, 0.5, 0.2207], ["Ga", 0.1667, 0.8333, 0.2207], ["Ga", 0.0, 0.0, 0.2207], ["Ga", 0.1667, 0.3333, 0.2207], ["Ga", 0.3333, 0.6667, 0.2207], ["Ga", 0.3333, 0.1667, 0.2207], ["Ga", 0.5, 0.5, 0.2207], ["Ga", 0.6667, 0.8333, 0.2207], ["Ga", 0.5, 0.0, 0.2207], ["Ga", 0.6667, 0.3333, 0.2207], ["Ga", 0.8333, 0.6667, 0.2207], ["Ga", 0.8333, 0.1667, 0.2207], ["N", 0.1667, 0.6667, 0.2343], ["N", 0.3333, 1.0, 0.2343], ["N", 0.1667, 0.1667, 0.2343], ["N", 0.3333, 0.5, 0.2343], ["N", 0.5, 0.8333, 0.2343], ["N", 0.5, 0.3333, 0.2343], ["N", 0.6667, 0.6667, 0.2343], ["N", 0.8333, 1.0, 0.2343], ["N", 0.6667, 0.1667, 0.2343], ["N", 0.8333, 0.5, 0.2343], ["N", 0.0, 0.8333, 0.2343], ["N", 1.0, 0.3333, 0.2343], ["H", 0.3333, 1.0, 0.256], ["H", 0.1667, 0.1667, 0.256], ["H", 0.3333, 0.5, 0.256], ["H", 0.5, 0.8333, 0.256], ["H", 0.6667, 0.6667, 0.256], ["H", 0.6667, 0.1667, 0.256], ["H", 0.8333, 0.5, 0.256], ["H", 0.0, 0.8333, 0.256], ["H", 1.0, 0.3333, 0.256], ["Al", 0.6633, 0.4957, 0.9483], ["Al", 0.154, 0.5243, 0.9485], ["O", 0.2126, 0.9904, 0.8303], ["O", 0.7986, 0.6285, 0.639], ["O", 0.1847, 0.5338, 0.8525], ["N", 0.6118, 0.4788, 0.8517], ["N", 0.951, 0.9832, 0.8433], ["O", 0.5512, 0.6757, 0.7592], ["O", 0.527, 0.9679, 0.8956], ["O", 0.4815, 0.1588, 0.7511], ["Er", 0.051, 0.8258, 0.8631], ["Er", 0.9922, 0.6688, 0.9301], ["O", 0.1369, 0.5401, 0.7975], ["Er", 0.424, 0.5395, 0.9299], ["O", 0.9144, 0.4209, 0.7523], ["O", 0.4699, 0.879, 0.7466], ["Er", 0.678, 0.1847, 0.931], ["O", 0.3288, 0.6651, 0.9591], ["O", 0.6331, 0.3005, 0.6341], ["O", 0.5767, 0.4676, 0.7878], ["Er", 0.9812, 0.6532, 0.6653], ["Al", 0.6777, 0.6391, 0.7748], ["O", 0.347, 0.1901, 0.8994], ["N", 0.0851, 0.1496, 0.9004], ["O", 0.9331, 0.2418, 0.7975], ["O", 0.9562, 0.7779, 0.7035], ["O", 0.5131, 0.4867, 0.9643], ["Er", 0.0567, 0.4495, 0.7163], ["O", 0.1399, 0.0863, 0.6772], ["O", 0.7989, 0.1253, 0.9617], ["N", 0.6061, 0.807, 0.8527], ["Al", 0.7973, 0.6254, 0.7139], ["O", 0.0271, 0.3046, 0.682], ["O", 0.8206, 0.5006, 0.6944], ["O", 0.4405, 0.2402, 0.8096], ["N", 0.5237, 0.9991, 0.6402], ["O", 0.1462, 0.6447, 0.6908], ["Al", 0.3839, 0.3487, 0.7913], ["O", 0.1383, 0.3296, 0.6311], ["N", 0.3637, 0.7968, 0.8126], ["Er", 0.4381, 0.5579, 0.7203], ["Er", 0.3311, 0.786, 0.6628], ["O", 0.0507, 0.6828, 0.8305], ["O", 0.2586, 0.5815, 0.7374], ["O", 0.3821, 0.3713, 0.6951], ["O", 0.2174, 0.2509, 0.848], ["Er", 0.8076, 0.8351, 0.9311], ["O", 0.6437, 0.6092, 0.6965], ["O", 0.013, 0.5316, 0.9634], ["Al", 0.1977, 0.6612, 0.8285], ["O", 0.3408, 0.3474, 0.7541], ["O", 0.6989, 0.8752, 0.6354], ["N", 0.23, 0.8968, 0.893], ["Er", 0.955, 0.0937, 0.7049], ["N", 0.0366, 0.2559, 0.7391], ["Er", 0.6771, 0.9176, 0.7634], ["Er", 0.2716, 0.2906, 0.6577], ["O", 0.3477, 0.4504, 0.8895], ["Er", 0.3577, 0.1781, 0.7178], ["Al", 0.215, 0.9829, 0.6657], ["Al", 0.1327, 0.0937, 0.8278], ["O", 0.3576, 0.4815, 0.809], ["O", 0.6923, 0.9773, 0.8092], ["Al", 0.9457, 0.0934, 0.8742], ["O", 0.3427, 0.1412, 0.6393], ["O", 0.8426, 0.1729, 0.6339], ["N", 0.7581, 0.3753, 0.8047], ["Al", 0.7715, 0.8811, 0.8279], ["Er", 0.6327, 0.4301, 0.6692], ["N", 0.8163, 0.6651, 0.9576], ["Er", 0.2601, 0.7889, 0.7282], ["Er", 0.6848, 0.3525, 0.7606], ["O", 0.5731, 0.7539, 0.9176], ["O", 0.985, 0.9995, 0.9576], ["Er", 0.3526, 0.843, 0.9275], ["N", 0.1816, 0.3771, 0.9561], ["N", 0.4846, 0.0201, 0.9548], ["Er", 0.9927, 0.1966, 0.9372], ["Al", 0.5098, 0.1483, 0.6536], ["O", 0.9063, 0.3057, 0.9168], ["Er", 0.9696, 0.5844, 0.7876], ["Al", 0.1576, 0.2173, 0.7569], ["Er", 0.3489, 0.6402, 0.78], ["O", 0.3866, 0.6723, 0.6331], ["O", 0.146, 0.0727, 0.7385], ["Al", 0.6982, 0.0244, 0.6513], ["O", 0.7994, 0.9924, 0.8978], ["N", 0.1608, 0.8332, 0.6411], ["Al", 0.9057, 0.2581, 0.762], ["O", 0.9614, 0.8313, 0.9067], ["O", 0.1269, 0.7833, 0.7627], ["Er", 0.4342, 0.0858, 0.8755], ["O", 0.7345, 0.0419, 0.6879], ["O", 0.8806, 0.5494, 0.8892], ["N", 0.5482, 0.2233, 0.6895], ["O", 0.9375, 0.2445, 0.8566], ["Er", 0.004, 0.4477, 0.884], ["O", 0.8438, 0.9382, 0.7381], ["O", 0.6757, 0.3492, 0.9596], ["O", 0.6401, 0.2699, 0.8895], ["Er", 0.9862, 0.8574, 0.7461], ["Al", 0.6212, 0.8791, 0.8896], ["Er", 0.5744, 0.0676, 0.7159], ["Al", 0.5298, 0.8932, 0.8305], ["Er", 0.5669, 0.6801, 0.6574], ["O", 0.9889, 0.4799, 0.6366], ["Al", 0.9926, 0.328, 0.6473], ["O", 0.6218, 0.5096, 0.9134], ["O", 0.1745, 0.1977, 0.7947], ["Er", 0.1213, 0.3562, 0.8233], ["Er", 0.4679, 0.5565, 0.8524], ["Er", 0.3711, 0.019, 0.8], ["Er", 0.1689, 0.0155, 0.9222], ["Al", 0.2546, 0.2666, 0.8851], ["O", 0.1534, 0.5984, 0.9154], ["O", 0.531, 0.0588, 0.8339], ["N", 0.8004, 0.614, 0.7528], ["O", 0.7297, 0.142, 0.7517], ["Al", 0.686, 0.4504, 0.8846], ["O", 0.4788, 0.4673, 0.6376], ["O", 0.7636, 0.7857, 0.7969], ["N", 0.3188, 0.9562, 0.6946], ["Al", 0.6128, 0.392, 0.8197], ["O", 0.1649, 0.8437, 0.9557], ["O", 0.4491, 0.7095, 0.689], ["Er", 0.7679, 0.2009, 0.826]]}, "definitions": "The barrier for holes is the channel's valence edge less the insulator's, and that for electrons is the insulator's conduction edge less the channel's. By our own rule, the glass's valence edge passes over one filled level for every 20 anions, which in oxides usually puts it 0.2 to 0.7 eV under the highest, and with nitrogen can put it further. Its conduction edge passes over up to as many empty levels that are spread over fewer than ten atoms.", "run_times": ["r²SCAN and HSE06 on the channel's crystal in our DFT code (4 atoms): 11 s on 16 vCPUs (Intel Xeon).", "melt, quench and vibrations of the glass with PET-MAD, 6 runs (111 atoms): 1,157 to 2,436 s each on 4 vCPUs (AMD EPYC, Intel Xeon).", "r²SCAN relaxation of the glass in our DFT code, 6 runs (111 atoms): 177 to 427 s each on 16 vCPUs (AMD EPYC, Intel Xeon).", "levels of the glass in our DFT code, once with HSE06 and twice with dielectric-dependent PBE0, 6 runs (111 atoms): 336 to 546 s each on 16 vCPUs (Intel Xeon).", "melt and quench of the insulator on the channel with PET-MAD, 10 runs (294 atoms): 498 to 1,694 s each on 16 vCPUs (AMD EPYC, Intel Xeon).", "r²SCAN relaxation of the stack in our DFT code, 10 runs (384 atoms): 398 to 1,455 s each on 16 vCPUs (Intel Xeon)."]}